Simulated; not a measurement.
{"formula": "Na2CrCl6", "space_group": "P2_1/c", "property": "relaxed structure and formation energy", "method": {"name": "r²SCAN+U (U = 1 eV on Cr)", "program": "dft", "known_error": "On oxides and halides with a U in our tests, it missed measured formation enthalpies by 0.03 eV per atom and volumes by 1% on average. Its competing phases and elements may have used any of our builds. Put on one zero, their energies agreed within 0.13 meV per atom in nine of ten, but about one magnetic run in fifty ended in another state."}, "notes": ["A learned potential took the relaxation's first steps, and DFT finished it. No distortion of lower symmetry was looked for, except any that an order of spins or orbitals brings, so the crystal may be unstable against one.", "The hull is built from a list of measured and predicted phases of these elements, in the same method. Most of those were relaxed by a learned potential and then loosely by DFT, which in a few left the potential's cell as it was.", "The energies of the metals with a U, and of O₂, F₂ and Cl₂, each have a shift that is fitted to measured formation enthalpies.", "A label such as Cl1 counts that element's sites, in the structure's order.", "The formation energy is relative to bcc Na, Cr's fitted energy and Cl₂'s fitted energy.", "Our list of phases has no other structure of this formula, so none was compared.", "In our tests on five chlorides and bromides, the gap in r²SCAN with a U was up to 1.5 eV too narrow.", "r²SCAN+U can choose the wrong magnetic order, or give one to a crystal that really has none."], "caution": "Some of these results are doubtful; see the notes after them.", "structure": {"cell": {"a": 6.56, "b": 6.883, "c": 10.868, "beta": 122.08}, "sites": [["Na", "4e", 0.3156, 0.1063, 0.7774], ["Cr", "2a", 0, 0, 0], ["Cl", "4e", 0.1002, 0.0244, 0.2364], ["Cl", "4e", 0.2138, 0.7176, 0.0547], ["Cl", "4e", 0.3451, 0.1793, 0.0596]], "relaxed_in": "r²SCAN+U (U = 1 eV on Cr)", "before_relaxation": {"source": "a calculated one from the Alexandria database", "space_group": "P2_1/c", "cell": {"a": 6.627, "b": 6.949, "c": 11.235, "beta": 122.93}, "sites": [["Na", "4e", 0.3034, 0.096, 0.769], ["Cr", "2a", 0, 0, 0], ["Cl", "4e", 0.105, 0.0275, 0.2312], ["Cl", "4e", 0.2189, 0.7203, 0.0564], ["Cl", "4e", 0.3382, 0.1785, 0.0562]]}}, "values": {"formation_energy_eV_per_atom": -1.482, "energy_above_hull_meV_per_atom": 76, "band_gap_eV": 0.22, "gap_is_direct": false, "least_direct_gap_eV": 0.27, "density_g_per_cm3": 2.48, "volume_Å3_per_atom": 23.1, "magnetic_order": "ferromagnetic", "kind_of_order_is_decided_in_this_method": true, "net_moment_μB_per_formula_unit": 2.0, "dimensions_of_bonding": 3, "is_polar": false, "nearest_neighbours_Å": {"Cr–Cl": 2.28, "Na–Cl": 2.79}, "neighbours": {"Na": "8 Cl (7 at 2.79 to 3.09 and 1 at 3.52 Å) [1 more Cl at 4.02 Å]", "Cr": "6 Cl (2 at 2.28, 2 at 2.30 and 2 at 2.35 Å) [CrCl₆ octahedron]", "Cl1": "1 Cr at 2.30 Å and 2 Na at 2.80 and 2.83 Å", "Cl2": "1 Cr at 2.28 Å and 3 Na (1 at 2.89, 1 at 3.09 and 1 at 3.52 Å)", "Cl3": "1 Cr at 2.35 Å and 3 Na (1 at 2.79, 1 at 2.88 and 1 at 3.01 Å)"}, "shortest_distances_of_other_pairs_Å": {"Na–Cr": 3.75}, "lowest_mixture_of_other_formulas": [{"formula": "CrCl3", "space_group": "R-3", "share_of_atoms": 0.444, "formation_energy_eV_per_atom": -1.42, "structure_is_from": "the Materials Project"}, {"formula": "NaCl", "space_group": "Fm-3m", "share_of_atoms": 0.444, "formation_energy_eV_per_atom": -2.086, "structure_is_from": "the Materials Project"}, {"formula": "Cl2", "share_of_atoms": 0.111}], "energy_above_that_mixture_meV_per_atom": 76}, "notes_on_the_results": {"notes": ["Through its 8 Cl, Na shares a face with 1 Cr, edges with 4 Na and 2 Cr, and corners with 6 Na and 1 Cr. Through its 6 Cl, Cr shares faces with 2 Na, edges with 4 Na, and corners with 2 Na.", "The relaxed crystal is itself among the listed phases, one from Alexandria.", "Occupations of the d shells' natural orbitals, out of 1 for each spin, with U = 1 eV on Cr: Cr, majority 0.98 × 2, 0.53, 0.47, 0.44 and minority 0.35, 0.33, 0.16, 0.11 × 2.", "The electrons with a U may settle in several states, and this is the lowest that a search found in this cell.", "The band gap is indirect, from a point near k = (0.16, 0, −0.35) to Γ. At their nearest, the two edges' k-points lie 0.21 Å⁻¹ apart. Both edges of the gap belong to the majority spin. The least direct gap within one spin lies at a point near k = (0.05, 0, −0.17). Here k is in the reciprocal axes of the conventional cell."]}, "run_times": {"relaxation_and_ground_state": ["The learned potential PET-OMat, first guess at the structure, which DFT may not use (18 atoms): 15 s on 4 vCPUs (AMD EPYC).", "r²SCAN+U single point, 12 runs (18 atoms): from 12 s (12 k-points, spin-polarised, light settings) to 42 s (24 k-points, spin-polarised) on 4 vCPUs (Intel Xeon), summing to 4.9 min.", "r²SCAN+U single point, 17 runs (spin-polarised): from 10 s (18 atoms, 36 k-points, light settings) to 2.0 min (72 atoms, 32 k-points) on 16 vCPUs (Intel Xeon), summing to 9.3 min.", "r²SCAN+U search for the lowest filling of the orbitals, 2 runs (18 atoms, 8 k-points, spin-polarised, light settings): 20 s to 2.4 min each on 4 vCPUs (Intel Xeon).", "r²SCAN+U relaxation (18 atoms, 48 k-points, spin-polarised, 7 steps): 29 s on 16 vCPUs (Intel Xeon).", "r²SCAN+U single point with band energies, 3 runs (18 atoms, 128 k-points, spin-polarised): from 31 s (bands at 26 k-points) to 47 s (bands at 124 k-points) on 16 vCPUs (Intel Xeon), summing to 1.8 min.", "Together these used 3.6 vCPU-hours."]}}